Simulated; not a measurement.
{"formula": "PtCuAl", "space_group": "Fdd2", "property": "orbital make-up of the electronic states", "method": {"name": "r²SCAN, with Löwdin's projections of the states", "program": "our DFT code", "known_error": "In our tests on 61 crystals, our DFT code and VASP agreed within 0.05 eV on a centre and 1 point on a share nine times in ten, but another choice of orbitals often changes a share by 10 to 60% of itself, and typically moves a centre by 0.1 eV, or by 0.3 for an early metal's d and 0.7 for a metal's p."}, "notes": ["Our DFT code projects the states on free atoms' orbitals, made orthogonal by Löwdin's method, and our own script averages over energy, so counts and shares are approximate.", "A shell's centre is the mean energy of the middle 80% of its filled states, over all its element's atoms, and its marks are the means around their 10% and 90% points. Its count includes its share of the bonds, so a formally empty shell has one too.", "Energies are from the Fermi level, and states are counted down to −12 eV, or −17 for Al 3p. A shell may have gaps between its marks, so its centre is a mean and needn't be a level. Weight in a distant band can pull a mark far out, and the centre too.", "Densities of states are of both spins, and are converged to about 5%, except beside narrow peaks and in dips. Those at the Fermi level are averaged over about 0.1 eV, so beside a steep edge they take in its tail.", "The rest of the states lies in shells that aren't named, such as most elements' outer s, or in no orbital, as between the atoms. Most metals' empty p shells aren't projected on, so their neighbours' counts and shares take in part of that weight.", "These states are calculated without spin–orbit coupling, which would split Pt 5d."], "structure": {"cell": {"a": 4.696, "b": 8.809, "c": 7.837}, "sites": [["Pt", "8a", 0, 0, 0], ["Cu", "8a", 0, 0, 0.3355], ["Al", "8a", 0, 0, 0.6662]], "relaxed_in": "r²SCAN", "starting_structure": "a calculated one from the Alexandria database"}, "values": {"filled_shells": {"Pt 5d": {"electrons_per_atom": 9.1, "centre_eV": -4.13, "lower_mark_eV": -6.3, "upper_mark_eV": -1.9}, "Cu 3d": {"electrons_per_atom": 9.7, "centre_eV": -3.3, "lower_mark_eV": -5.1, "upper_mark_eV": -2.0}, "Al 3p": {"electrons_per_atom": 2.3, "centre_eV": -4.75, "lower_mark_eV": -8.4, "upper_mark_eV": -1.1}}, "states_at_the_fermi_level_per_eV_per_atom": 0.2, "mean_states_per_eV_per_atom_in_ranges_from_the_fermi_level": {"−1.5 to 0 eV": 0.3, "−0.3 to 0 eV": 0.18, "0 to 0.3 eV": 0.28, "0 to 1.5 eV": 0.26}, "shares_at_the_fermi_level_percent": {"Al 3p": 31, "Pt 5d": 25, "Cu 3d": 9, "the rest": 36}, "states_at_the_fermi_level_per_eV_per_atom_of_its_element": {"Pt 5d": 0.15, "Cu 3d": 0.051, "Al 3p": 0.19}}, "ground_state": {"method": "r²SCAN", "program": "our DFT code", "energy_above_hull_meV_per_atom": 75, "magnetic_order": "none"}, "notes_on_the_results": {"notes": ["Within 1.5 eV of the Fermi level the density of states, per eV and atom and averaged over about 0.1 eV, is highest (0.64) at the lower end of that range. Within 1.5 eV of the Fermi level it is lowest (0.17) at −0.35 eV."]}, "run_times": {"this_property": ["Our DFT code, r²SCAN single point with density of states (6 atoms, 10×10×10 k-mesh, 18×18×18 k-mesh for the density of states): 25 s on 16 vCPUs (AMD EPYC)."]}}